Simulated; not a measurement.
{"material": "Pm-3m RuAl(110) on P6₃/mmc Hf₃Al₃C₅(0001)", "family": "joints between two conductors", "design": {"substrate": "Hf3Al3C5", "film": "RuAl", "fit": 1}, "method": "One abrupt interface between two stoichiometric slabs in vacuum, at 0 K, with the film strained to the substrate. Indices are on the axes of each space group's standard setting. Each crystal was relaxed beforehand in r²SCAN+rVV10 in VASP. The learned potential PET-MAD ranked its faces and endings, and with D3 chose the arrangement, and but for magnetic metals and some other magnets set the film's thinning and inner displacements and each slab's far face, which DFT holds as they are. r²SCAN+rVV10 in our DFT code (PAW, 480 eV, dipole correction) relaxed up to 6 Å on each side of the interface, and the same atoms of each slab alone, for up to three pairs of endings. The values are those of the pair with the highest work of separation less the cost of its two cuts, which is the potential's less what the bare slabs gain in DFT.", "check_against_measurements": {"summary": "The works were compared with published values for 30 pairs. The 6 pairs of solid elements, whose values rest on estimated surface energies, were 0.27 J/m² off (root mean square), but the 24 of a metal on a carbide, nitride or boride, mostly measured as liquid drops and then raised by 28% (the median by which the solid metals' calculated surface energies exceed their liquids' measured surface tensions), were 1.3 J/m² too high on average, and their differences hardly beat predicting none (1.15 against 1.26 J/m²). The work functions of 41 faces, nearly all of elements, were 0.31 eV off, and 0.11 eV too low on average. Works between other compounds, and the distance, are unchecked. About a fifth of the library was added after this comparison: most of its magnets, ordered alloys and semimetals, every crystal of over 24 atoms, and those with Pr, Nd or a noble gas.", "properties": {"work of separation": {"bar": "missed, with an error in a change of 1.18 J/m², against a bar of 0.45 and 1.44 for predicting no change", "least_change_taken_as_resolved": "1.45 J/m²"}, "contact potential": {"bar": "missed, with an error in a change of 0.41 eV, against a bar of 0.30 and 0.82 for predicting no change", "least_change_taken_as_resolved": "0.45 eV"}}}, "warnings": ["Nothing tests how far the two crystals would react in time, or whether this interface could be grown. Other faces, endings or oxygen contents can give very different values."], "caution": "Some of these results are doubtful; see the notes after them.", "substrate": {"formula": "Hf3Al3C5", "space_group": "P6_3/mmc", "lattice_lengths_A": [3.312, 3.312, 27.327], "face": "(0001)", "cells_in_the_ending": 1, "outer_planes_before_relaxing": "Al, C at 0.7 Å, Hf at 2.2 Å", "on_the_relaxed_bare_face": "each element's outermost atom lies at a depth of 0.0 Å for Al, 0.6 Å for C and 2.2 Å for Hf", "bare_work_function_eV": 3.27}, "film": {"formula": "RuAl", "space_group": "Pm-3m", "lattice_lengths_A": [2.979, 2.979, 2.979], "face": "(110)", "cells_in_the_ending": 1, "outer_planes_before_relaxing": "RuAl, RuAl at 2.1 Å", "on_the_relaxed_bare_face": "each element's outermost atom lies at a depth of 0.0 Å for Al and 0.0 Å for Ru", "note": "The lattice lengths are the unstrained crystal's, and the bare levels the strained film's.", "bare_work_function_eV": 4.86}, "fit": "4 cells of RuAl(110) on 5 of Hf₃Al₃C₅(0001), with [001] along [1-100], in 47.5 Å² and 103 atoms; the film is strained by −1.7% and −3.7% in the plane and +2.2% along its normal", "values": {"work_of_separation_J_per_m2": 3.67, "shortest_distance_across_A": 2.49, "contact_potential_eV": 1.59}, "standard_errors": {}, "definitions": {"work_of_separation_J_per_m2": "The energy to part the interface into two relaxed slabs, with the film still strained.", "shortest_distance_across_A": "The shortest distance between an atom of the substrate and one of the film.", "contact_potential_eV": "The film's work function less the substrate's, on the bare faces that join."}, "search": ["the learned potential PET-MAD, with D3's dispersion, relaxed 32 placings of 2 pairs of endings, and has a work of separation of 3.87 J/m² for this one", "Hf₃Al₃C₅ ends, before relaxing and in one cell of its face, in Al, C at 0.7 Å, Hf at 2.2 Å", "RuAl ends, before relaxing and in one cell of its face, in RuAl, RuAl at 2.1 Å"], "other_endings": ["in the same DFT with Hf₃Al₃C₅ ending in AlC, Al at 2.0 Å, C at 2.7 Å, which ranks 1.52 J/m² behind: contact potential +0.55 eV and work of separation 2.20 J/m², with a bare work function of 4.30 eV for Hf₃Al₃C₅ and Ru–C nearest across (its joined cell's furthest atom, of Al, moved 0.32 Å)"], "bonding": "shortest distance across 2.49 Å (Ru–Al, the film's atom first); contacts within 1.17 times their covalent radii and 0.7 Å of both atoms' shortest: Ru–Al 18.9 per nm² at 2.49–3.10 Å, Al–Al 6.3 per nm² at 2.56–2.67 Å", "structure": {"cell_A": [[0.0, 5.737, 0.0], [-8.281, -2.868, 0.0], [0.0, 0.0, 38.4]], "symbols": "Al C Al C Hf C Hf C Hf C Al Al C Al C Hf C Hf C Hf C Al Al C Al C Hf C Hf C Hf C Al Al C Al C Hf C Hf C Hf C Al Al C Al C Hf C Hf C Hf C Al Ru Al Ru Al Ru Al Ru Al Ru Al Ru Al Ru Al Ru Al Ru Al Ru Al Ru Al Ru Al Ru Al Ru Al Ru Al Ru Al Ru Al Ru Al Ru Al Ru Al Ru Al Ru Al Ru Al Ru Al", "substrate_atoms": 55, "positions_from_the_learned_potential_A": [[-6.63, -0.0, 6.73], [-4.97, 0.95, 6.95], [-4.97, 0.96, 8.91], [-6.62, 0.0, 9.82], [-6.63, 1.91, 11.2], [-4.97, 0.96, 12.5], [-6.62, 0.0, 13.83], [-6.63, 1.91, 15.18], [-4.98, 0.97, 16.46], [-6.61, -0.01, 17.85], [-6.66, 1.86, 18.71], [-3.32, -0.0, 6.73], [-1.66, 0.95, 6.95], [-1.65, 0.96, 8.91], [-3.31, 0.0, 9.82], [-3.31, 1.91, 11.2], [-1.66, 0.96, 12.5], [-3.31, 0.0, 13.84], [-3.31, 1.91, 15.19], [-1.65, 0.98, 16.5], [-3.31, 0.01, 18.0], [-3.34, 1.96, 18.76], [-4.97, 2.87, 6.73], [-3.31, 3.82, 6.95], [-3.31, 3.83, 8.91], [-4.97, 2.87, 9.82], [-4.97, -0.96, 11.2], [-3.31, 3.82, 12.5], [-4.97, 2.87, 13.83], [-4.97, -0.96, 15.18], [-3.31, 3.81, 16.44], [-4.98, 2.86, 17.84], [-4.94, -1.0, 18.7], [-0.0, 5.73, 6.73], [-6.63, -1.92, 6.95], [-6.62, -1.91, 8.91], [-8.28, -2.87, 9.82], [-0.0, 1.91, 11.2], [-6.62, -1.91, 12.5], [-0.0, 0.0, 13.85], [-0.01, 1.91, 15.19], [-6.61, -1.9, 16.46], [-0.02, 0.01, 18.0], [-8.24, -0.92, 18.77], [-1.66, 2.87, 6.73], [-0.0, 3.82, 6.95], [-8.28, 0.96, 8.91], [-1.66, 2.87, 9.82], [-1.66, 4.78, 11.2], [0.0, 3.82, 12.5], [-1.65, 2.87, 13.83], [-1.66, 4.79, 15.2], [-0.01, 3.81, 16.45], [-1.66, 2.87, 17.85], [-1.67, 4.74, 18.73], [-1.56, 0.16, 31.67], [-3.63, 4.46, 31.66], [-3.63, 0.16, 29.53], [-1.56, 4.46, 29.54], [-1.56, 0.16, 27.41], [-3.63, 4.46, 27.39], [-3.63, 0.16, 25.25], [-1.56, 4.46, 25.28], [-1.56, 0.18, 23.15], [-3.63, 4.48, 23.12], [-3.57, 0.11, 20.54], [-1.55, 4.45, 21.22], [-5.7, 3.03, 31.67], [-7.77, 1.6, 31.66], [-7.77, 3.03, 29.53], [-5.7, 1.59, 29.54], [-5.7, 3.03, 27.41], [-7.77, 1.6, 27.39], [-7.77, 3.03, 25.25], [-5.7, 1.6, 25.28], [-5.71, 3.02, 23.14], [-7.77, 1.61, 23.1], [-7.83, 3.0, 20.62], [-5.63, 1.58, 21.12], [-1.56, 3.03, 31.67], [-3.63, 1.6, 31.66], [-3.63, 3.03, 29.53], [-1.56, 1.59, 29.54], [-1.56, 3.03, 27.41], [-3.63, 1.6, 27.39], [-3.63, 3.03, 25.25], [-1.56, 1.6, 25.3], [-1.56, 3.01, 23.17], [-3.63, 1.58, 23.07], [-3.63, 3.06, 20.96], [-1.57, 1.61, 21.07], [-5.7, 0.16, 31.67], [-7.77, -1.27, 31.66], [-7.77, 0.16, 29.53], [-5.7, -1.27, 29.54], [-5.7, 0.16, 27.41], [-7.77, -1.27, 27.39], [-7.76, 0.16, 25.25], [-5.7, -1.27, 25.28], [-5.69, 0.16, 23.14], [-7.77, -1.29, 23.07], [-7.76, 0.19, 20.94], [-5.75, -1.29, 21.14]], "relaxed_positions_A": [[-6.63, -0.0, 6.73], [-4.97, 0.95, 6.95], [-4.97, 0.96, 8.91], [-6.62, 0.0, 9.82], [-6.63, 1.91, 11.2], [-4.97, 0.96, 12.5], [-6.63, -0.0, 13.82], [-6.63, 1.91, 15.19], [-4.98, 0.98, 16.45], [-6.61, -0.01, 17.85], [-6.64, 1.88, 18.71], [-3.32, -0.0, 6.73], [-1.66, 0.95, 6.95], [-1.65, 0.96, 8.91], [-3.31, 0.0, 9.82], [-3.31, 1.91, 11.2], [-1.66, 0.96, 12.5], [-3.31, 0.0, 13.84], [-3.31, 1.91, 15.19], [-1.65, 0.98, 16.48], [-3.31, 0.01, 18.0], [-3.33, 1.95, 18.76], [-4.97, 2.87, 6.73], [-3.31, 3.82, 6.95], [-3.31, 3.83, 8.91], [-4.97, 2.87, 9.82], [-4.97, -0.96, 11.2], [-3.31, 3.82, 12.5], [-4.97, 2.87, 13.82], [-4.96, -0.96, 15.19], [-3.3, 3.81, 16.43], [-4.97, 2.86, 17.85], [-4.95, -1.0, 18.7], [-0.0, 5.73, 6.73], [-6.63, -1.92, 6.95], [-6.62, -1.91, 8.91], [-8.28, -2.87, 9.82], [-0.0, 1.91, 11.2], [-6.62, -1.91, 12.5], [-0.0, -0.0, 13.84], [-0.0, 1.91, 15.19], [-6.61, -1.9, 16.45], [-0.0, 0.01, 17.98], [-8.24, -0.93, 18.76], [-1.66, 2.87, 6.73], [-0.0, 3.82, 6.95], [-8.28, 0.96, 8.91], [-1.66, 2.87, 9.82], [-1.66, 4.78, 11.2], [0.0, 3.82, 12.5], [-1.66, 2.86, 13.82], [-1.66, 4.79, 15.2], [-0.0, 3.81, 16.44], [-1.65, 2.86, 17.85], [-1.66, 4.74, 18.74], [-1.56, 0.14, 31.73], [-3.63, 4.44, 31.72], [-3.63, 0.14, 29.59], [-1.56, 4.44, 29.6], [-1.56, 0.14, 27.47], [-3.63, 4.44, 27.45], [-3.63, 0.14, 25.3], [-1.56, 4.43, 25.34], [-1.57, 0.15, 23.21], [-3.63, 4.45, 23.15], [-3.58, 0.06, 20.61], [-1.55, 4.43, 21.28], [-5.7, 3.0, 31.73], [-7.77, 1.57, 31.72], [-7.77, 3.0, 29.59], [-5.7, 1.57, 29.6], [-5.7, 3.0, 27.47], [-7.77, 1.57, 27.45], [-7.77, 3.01, 25.3], [-5.7, 1.57, 25.33], [-5.71, 2.99, 23.19], [-7.77, 1.58, 23.14], [-7.8, 2.95, 20.7], [-5.63, 1.55, 21.16], [-1.56, 3.0, 31.73], [-3.63, 1.57, 31.72], [-3.63, 3.0, 29.59], [-1.56, 1.57, 29.6], [-1.56, 3.0, 27.47], [-3.63, 1.57, 27.45], [-3.64, 3.0, 25.3], [-1.56, 1.58, 25.35], [-1.56, 2.99, 23.22], [-3.63, 1.56, 23.1], [-3.63, 3.05, 20.98], [-1.57, 1.58, 21.13], [-5.7, 0.14, 31.73], [-7.77, -1.3, 31.72], [-7.77, 0.14, 29.59], [-5.7, -1.3, 29.6], [-5.7, 0.14, 27.47], [-7.77, -1.3, 27.45], [-7.76, 0.13, 25.3], [-5.7, -1.3, 25.33], [-5.69, 0.13, 23.19], [-7.77, -1.31, 23.1], [-7.77, 0.17, 20.97], [-5.76, -1.31, 21.19]], "largest_force_eV_per_A": 0.056}, "notes_on_the_results": {"warnings": ["Hf₃Al₃C₅ has few states at its Fermi level, which its faces, strain or doping can therefore move, and it's calculated without spin–orbit coupling."]}, "run_times": ["structure search with the learned potential PET-MAD and D3 (103 atoms): 141 s on 16 vCPUs (AMD EPYC).", "r²SCAN+rVV10 relaxation of a slab in our DFT code, 5 runs (48 to 103 atoms): 50 to 224 s each on 16 vCPUs (AMD EPYC).", "r²SCAN+rVV10 single point of a slab in our DFT code, 2 runs (103 atoms): 265 to 548 s each on 60 vCPUs (AMD EPYC, Intel Xeon).", "r²SCAN+rVV10 single point of a slab in our DFT code, 3 runs (48 to 55 atoms): 138 to 161 s each on 16 vCPUs (AMD EPYC)."]}